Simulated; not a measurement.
{"formula": "C20H24As2Cl2O4S4", "space_group": "P-1", "property": "band gap", "method": {"name": "HSE06, without phonons or spin–orbit coupling, but for the values that name the coupling", "program": "dft", "known_error": ""}, "notes": ["Coordinates of k are in the reciprocal axes of the conventional cell."], "values": {"band_gap_eV": 3.26, "gap_type": "direct", "valence_top_at": "zone-boundary point k = (0, 0.5, −0.5)", "conduction_bottom_at": "zone-boundary point k = (0, 0.5, −0.5)", "least_direct_gap_eV": 3.26, "band_gap_with_spin_orbit_eV": 3.26}, "structure": {"cell": {"a": 8.255, "b": 9.249, "c": 9.591, "alpha": 117.61, "beta": 100.76, "gamma": 98.19}, "sites": [["C", "2i", 0.0156, 0.1775, 0.2722], ["C", "2i", 0.0516, 0.1258, 0.8979], ["C", "2i", 0.1045, 0.9761, 0.8383], ["C", "2i", 0.1193, 0.8808, 0.1605], ["C", "2i", 0.1862, 0.1845, 0.3282], ["C", "2i", 0.1736, 0.2904, 0.0265], ["C", "2i", 0.2381, 0.0344, 0.274], ["C", "2i", 0.3133, 0.3512, 0.4391], ["C", "2i", 0.3224, 0.8346, 0.8354], ["C", "2i", 0.4633, 0.9036, 0.2908], ["H", "2i", 0.0207, 0.7048, 0.6846], ["H", "2i", 0.1096, 0.3703, 0.1098], ["H", "2i", 0.1573, 0.7634, 0.1136], ["H", "2i", 0.2661, 0.4508, 0.4282], ["H", "2i", 0.2561, 0.7504, 0.8697], ["H", "2i", 0.2806, 0.2718, 0.0962], ["H", "2i", 0.2953, 0.7703, 0.7017], ["H", "2i", 0.3942, 0.8215, 0.3255], ["H", "2i", 0.4346, 0.3481, 0.4095], ["H", "2i", 0.4506, 0.8342, 0.1592], ["H", "2i", 0.4594, 0.8684, 0.8917], ["H", "2i", 0.4021, 0.0527, 0.6402], ["As", "2i", 0.1583, 0.2617, 0.6803], ["O", "2i", 0.2727, 0.9893, 0.8956], ["O", "2i", 0.4062, 0.0531, 0.3359], ["S", "2i", 0.2732, 0.4203, 0.9496], ["S", "2i", 0.3741, 0.4191, 0.6605], ["Cl", "2i", 0.0691, 0.6299, 0.3617]], "relaxed_in": "r²SCAN+rVV10", "starting_structure": "a measured one from the Crystallography Open Database"}, "ground_state": {"method": "r²SCAN+rVV10", "program": "dft", "energy_above_hull_meV_per_atom": 181, "band_gap_eV": 2.48, "magnetic_order": "none"}, "notes_on_the_results": {"notes": ["The valence bands are as high at a point near k = (0.07, 0.2, −0.48), to within 0.01 eV.", "Spin–orbit coupling doesn't change the gap in r²SCAN on this structure, and so is taken not to change HSE06's."]}, "run_times": {"this_property": ["HSE06 single point with band energies (56 atoms, 18 k-points, bands at 7 k-points): 70 s on 32 vCPUs (Intel Xeon).", "r²SCAN single point, 2 runs (56 atoms): 20 s (18 k-points) and 28 s (80 k-points) on 16 vCPUs (Intel Xeon).", "r²SCAN single point with band energies, 3 runs (56 atoms, 18 k-points): from 18 s (bands at 15 k-points) to 41 s (bands at 97 k-points) on 16 vCPUs, summing to 84 s.", "r²SCAN+SOC single point with band energies (56 atoms, 18 k-points, with a search for the band edges over many further k-points): 44 s on 16 vCPUs (Intel Xeon).", "Together these used 84 vCPU-minutes.", "Of these, the runs added for a study of the band edges with spin–orbit coupling (methods run: r²SCAN, r²SCAN+SOC) used 47 vCPU-minutes.", "A calculation may also rest on runs that weren't added for it."]}}